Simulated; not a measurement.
{"formula": "SnO", "space_group": "P4/nmm", "property": "a dopant's or impurity's charge states, levels and formation energy", "of": {"defect": "Mg on Sn's site"}, "series": ["Guests on Sn's site in SnO (P4/nmm)", "Mg on Sn's site in different crystals"], "results": {"r²SCAN+rVV10": {"method": {"name": "r²SCAN+rVV10 supercell at one k-point, searched from several starting structures in PBEsol, corrected for its size, and set against HSE06's band edges, with the energies of the states that are stable or nearly so from a larger supercell of 100 atoms at four k-points", "program": "VASP 6.6.1 for the supercells and the alignment of the band edges, and our DFT code for the host's permittivities, gap in HSE06 and competing phases, with our own scripts for the search, the relaxations and the size correction", "known_error": "As it's run here, against 16 measured levels of s and p elements on a site (12 in Si or Ge), this method was 0.09 eV off on average, or 7% of the gap (34% at worst), where guessing mid-gap is 31% off. That passed our mark. It gave no value for 2 more. For impurities of all sorts it missed our pass mark in Ge, since it lacked over a fifth of the levels and it often mistook the change from one guest to another: 29 levels were 24% of the gap off on average, and mostly too high. The tests of the method as it's run here weren't blind: the calculation, and our rules for which values count, were refined after results on those cases had been seen, though nothing was fitted to them. Formation energies were checked only for 8 interstitial 3d metals in Si, and were 0.43 eV (16%) from measured ones on average, and mostly too low.", "formation_energies": "They are VASP's, all raised by 0.07 eV, which is our DFT code's difference from it on single points at a charge of 0, each with its own elements. That is because VASP's PAW files here are lighter."}, "values": {"host_band_gap_in_HSE06_eV": 0.27, "stable_charges": [0], "transition_levels": [], "formation_energy_with_fermi_level_at_valence_band_top_eV": {"0": 0.99}, "formation_energy_with_fermi_level_in_mid_gap_eV": 0.99, "growth_for_these_energies": {"favours_the_defect": "most", "chemical_potentials_from_elements_at_0_K_eV": {"Mg": -3.13, "Sn": 0.0}, "in_equilibrium_with": ["the phases into which the crystal would decompose, in its place", "elemental Sn", "solid SnO₂ from the Materials Project", "solid Mg₂SnO₄ from Alexandria"]}}, "bader_charges": {"method": "Bader's partition of r²SCAN+rVV10's density in our DFT code, on VASP's structures and spins, in units of e. They are usually much smaller than formal charges.", "by_the_cell's_charge": {"0": {"guest": 1.73, "atom_that_it_replaces": 1.33, "nearest_neighbours": [{"element": "O", "count": 4, "mean_charge": -1.42, "in_the_perfect_crystal": -1.33}]}}}, "second_code": {"method": "Our DFT code repeated the stable states in r²SCAN+rVV10 as single points on VASP's structures and spins, with its own PAW files and its own energies of the elements. It then searched each for a lower electronic state, with the spin free and the atoms held. The structures, the band edges, any change in a larger supercell and any hydrogen-like estimate are taken from the first calculation, so those aren't checked.", "formation_energy_from_the_elements_in_mid_gap": {"VASP_eV": -2.21, "dft_eV": -2.14, "difference_as_percent": 3.1}, "search_by_charge": {"0": "It found no state more than 0.05 eV lower."}}}, "HSE06": {"method": {"name": "HSE06 supercell at one k-point, with the atoms relaxed from where r²SCAN+rVV10 left them after a search in PBEsol, and corrected for its size, with r²SCAN+rVV10's changes of energy in a larger supercell of 100 atoms at four k-points", "program": "Our DFT code, after the semilocal runs in VASP 6.6.1, with our own scripts for the search, the relaxations and the size correction", "known_error": "As it's run here, against 18 measured levels of s and p elements on a site (13 in Si or Ge), this method was 0.08 eV off on average, or 9% of the gap (36% at worst), and mostly too high, where guessing mid-gap is 32% off. That passed our mark. For impurities of all sorts it missed our pass mark in Ge, since it lacked over a fifth of the levels and it often mistook the change from one guest to another: 30 levels were 24% of the gap off on average, and mostly too high. The tests of the method as it's run here weren't blind: the calculation, and our rules for which values count, were refined after results on those cases had been seen, though nothing was fitted to them."}, "values": {"host_band_gap_eV": 0.33, "stable_charges": [0], "transition_levels": []}}, "DD-RSH-CAM": {"method": {"name": "DD-RSH-CAM supercell at one k-point, with the atoms relaxed from where r²SCAN+rVV10 left them after a search in PBEsol, and corrected for its size, with r²SCAN+rVV10's changes of energy in a larger supercell of 100 atoms at four k-points", "program": "Our DFT code, after the semilocal runs in VASP 6.6.1, with our own scripts for the search, the relaxations and the size correction", "known_error": "As it's run here, against 16 measured levels of s and p elements on a site (13 in Si or Ge), this method was 0.10 eV off on average, or 10% of the gap (42% at worst), and mostly too high, where guessing mid-gap is 31% off. That passed our mark. It gave no value for 2 more. For impurities of all sorts it missed our pass mark in Ge, since it lacked over a fifth of the levels and it often mistook the change from one guest to another: 30 levels were 23% of the gap off on average, and mostly too high. The tests of the method as it's run here weren't blind: the calculation, and our rules for which values count, were refined after results on those cases had been seen, though nothing was fitted to them."}, "values": {"host_band_gap_eV": 0.56, "stable_charges": [0], "transition_levels": []}}}, "agreement": "The functionals r²SCAN+rVV10, HSE06 and DD-RSH-CAM agree that this defect stays neutral, with no donor or acceptor level. These results aren't independent: the hybrids start from r²SCAN+rVV10's structures and spins, or from each other's, and try no other charge, and r²SCAN+rVV10 takes HSE06's band edges.", "formation_energy_from_the_elements_in_mid_gap": {"about": "The guest comes from its element at 0 K, and any atom that it replaces returns to its own, so no compound limits their chemical potentials. The Fermi level is in the middle of HSE06's gap, and each method has its own lowest charge there. The elements have r²SCAN's structures and magnetic orders in each method, but for weak moments and moves worth under 0.05 eV, and any change that r²SCAN found in a larger supercell is added in each. Unless it's noted otherwise, the r²SCAN and rev-vdW-DF2 values are VASP's, shifted by our DFT code's difference from it on single points in r²SCAN. The HSE06 value comes from the same code and supercells as its levels, with no dispersion forces. The rev-vdW-DF2 value comes from single points in VASP on r²SCAN's structures and spins, at each charge within 0.5 eV of the lowest in r²SCAN. HSE06's and rev-vdW-DF2's formation energies haven't been checked against measurements.", "r²SCAN+rVV10": {"program": "VASP, shifted towards our DFT code", "charge": 0, "energy_eV": -2.14}, "HSE06": {"program": "our DFT code", "charge": 0, "energy_eV": -2.27, "by_charge_with_fermi_level_at_valence_band_top_eV": {"0": -2.27}}, "rev-vdW-DF2": {"program": "VASP, shifted towards our DFT code", "charge": 0, "energy_eV": -1.94}, "agreement": {"on_the_sign": "they agree", "spread_eV": 0.33, "spread_as_percent_of_the_mean_size": 16}}, "explaining_quantities": {"about": "These are for the first supercell, and the charges that came out stable, except those whose energy is only an estimate. Each functional relaxes from the last one's structure, and stops once it's predicted to gain under 8 meV more (16 in r²SCAN, after its first step), so distances may be a few hundredths of an Å off its own minimum, or still the last one's. One k-point can split bonds that should be equal, by as much as 6% for a soft centre in a narrow gap, and so a splitting of that size doesn't show a real distortion. A guest's move off its site may be false too. Orbitals are Kohn–Sham ones at the supercell's one k-point, which misses the band edges, and count from that functional's own valence-band top with no correction for the cell's charge, so they aren't transition levels. The nearest atoms needn't all be bonded.", "host_band_edges_on_r²SCAN+rVV10's_structure_with_the_mean_potentials_aligned": {"r²SCAN+rVV10": {"valence_band_top_eV": 0.0, "conduction_band_bottom_eV": 0.03}, "HSE06": {"valence_band_top_eV": -0.16, "conduction_band_bottom_eV": 0.11}}, "host_static_permittivity_in_r²SCAN_principal_values": [12.6, 22.2, 22.2], "r²SCAN+rVV10": {"moments_and_shares": "within VASP's atomic spheres", "nearest_atoms_of_the_replaced_atom_Å": {"O": [2.22, 2.22, 2.22, 2.22]}, "by_charge": {"0": {"no_atom_moved_in_this_functional": true, "nearest_atoms_Å": {"O": [2.01, 2.01, 2.01, 2.01]}, "guest_off_its_site_Å": 0.58, "largest_move_of_a_host_atom_Å": 0.08, "the_cell's_moment_μB": 0, "highest_filled_orbital": {"eV": -0.34, "percent_on_the_guest": 0}, "lowest_empty_orbital": {"eV": 0.93, "percent_on_the_guest": 2}}}}, "HSE06": {"moments_and_shares": "Hirshfeld's and Voronoi's, in our DFT code", "nearest_atoms_of_the_replaced_atom_Å": {"O": [2.21, 2.21, 2.21, 2.21]}, "by_charge": {"0": {"no_atom_moved_in_this_functional": true, "nearest_atoms_Å": {"O": [2.0, 2.0, 2.01, 2.01]}, "guest_off_its_site_Å": 0.58, "largest_move_of_a_host_atom_Å": 0.08, "the_cell's_moment_μB": 0, "highest_filled_orbital": {"eV": -0.39, "percent_on_the_guest": 1}, "lowest_empty_orbital": {"eV": 1.31, "percent_on_the_guest": 8}}}}, "DD-RSH-CAM": {"moments_and_shares": "Hirshfeld's and Voronoi's, in our DFT code", "nearest_atoms_of_the_replaced_atom_Å": {"O": [2.2, 2.2, 2.2, 2.2]}, "by_charge": {"0": {"no_atom_moved_in_this_functional": true, "nearest_atoms_Å": {"O": [2.0, 2.0, 2.0, 2.0]}, "guest_off_its_site_Å": 0.58, "largest_move_of_a_host_atom_Å": 0.08, "the_cell's_moment_μB": 0, "highest_filled_orbital": {"eV": -0.37, "percent_on_the_guest": 1}, "lowest_empty_orbital": {"eV": 1.54, "percent_on_the_guest": 9}}}}}, "structure": {"host": {"relaxed_in": "r²SCAN+rVV10", "relaxed_by": "our DFT code", "origin_choice": 2, "cell": {"a": 3.795, "c": 4.767}, "sites": [["Sn", "2c", 0.25, 0.25, 0.2403], ["O", "2a", 0.75, 0.25, 0]], "starting_structure": "a measured one from the Crystallography Open Database"}, "defect_in_r²SCAN+rVV10": {"supercell_vectors_Å": [[7.589, -3.795, 4.767], [3.795, 7.589, -4.767], [-3.795, 7.589, 4.767]], "the_16_nearest_atoms_from_the_guest_by_charge_Å": {"0": [["O", -0.01, -1.92, -0.6], ["O", 1.92, -0.01, -0.59], ["O", 0.01, 1.92, -0.6], ["O", -1.93, 0.0, -0.57], ["Sn", 1.91, 1.89, -1.73], ["Sn", 1.9, -1.91, -1.73], ["Sn", -1.91, 1.9, -1.72], ["Sn", -1.93, -1.91, -1.7], ["Sn", -0.01, -3.77, 0.57], ["Sn", 0.01, 3.77, 0.56], ["Sn", 3.77, 0.0, 0.58], ["Sn", -3.79, 0.02, 0.58], ["Sn", 1.85, 1.85, 3.05], ["Sn", 1.86, -1.86, 3.08], ["Sn", -1.89, -1.86, 3.07], ["Sn", -1.9, 1.87, 3.08]]}}}, "notes": {"on all the methods": ["Charges from +2 to −2 were calculated, in a supercell of 48 atoms whose images lie 9.7 Å apart. There, at one mean-value k-point, away from Γ, VASP relaxed 16 defect structures with PBEsol, and then, with r²SCAN+rVV10, the best at each charge that the defect held. A relaxation stops, often at its first step in the second functional, once it is predicted to gain under 4 meV more in the first or 8 meV in the second (16 after its first step), and that gain is counted. One that runs out of steps may have up to 50 meV left. The size correction (after Kumagai and Oba) uses a static permittivity of 13 to 22 by axis. That permittivity may not be converged. Of the structures in PBEsol, 4 began from random distortions, at a charge of 0. Where PBEsol left other forms near the best there, the lowest few were relaxed in r²SCAN+rVV10 too. That stage found no clearly lower state that is counted.", "An electron that might trap itself beside it wasn't sought.", "Only the nearest neighbours are listed, so longer bonds may be left out.", "Every value leaves out spin–orbit coupling.", "The host was relaxed with its symmetry kept. On a coarser k-mesh that both codes took, VASP's gap with the supercell's PAW files differs from our DFT code's in HSE06 by +0.017 eV (+6.2%), and in DD-RSH-CAM by +0.030 eV (+8.4%).", "DD-RSH-CAM's share of exact exchange comes from the electronic permittivity in r²SCAN, and wasn't made self-consistent. Fitted to the screening in the random-phase approximation on r²SCAN's bands, its inverse range is 1.30 Å⁻¹.", "The search can still miss a lower structure. In 91 settled defects of a random sample, twelve further random starting structures at each charge that they held lowered the least energy at some Fermi level by over 0.1 eV in 11, in r²SCAN's first supercell. The median of those falls was 0.4 eV (17% of the gap), and the largest 1.9 eV. Counting unstable charges too, 27 of 424 states fell by over 0.1 eV. This record's values include no such further random structures.", "To scale any error here, 0.1 eV is 37% of this crystal's gap in HSE06. The tests and other runs of ours that the methods' notes cite mostly used earlier builds of the programs."], "on r²SCAN+rVV10": ["Aligned by the mean electrostatic potential, HSE06's valence-band top lies 0.16 eV below r²SCAN+rVV10's, and its conduction-band bottom 0.08 eV above r²SCAN+rVV10's, whose gap is 0.03 eV with the supercell's settings. Since its bands meet or nearly do, r²SCAN+rVV10's edges needn't be the same states as HSE06's, so whatever rests on them is rough. Unless it is said below, a deep level stays put while those edges move, so its depth changes by that edge's shift.", "With r²SCAN+rVV10, VASP also relaxed the states that are stable or nearly so in a larger supercell, of 100 atoms whose images lie 12.3 Å apart, and corrected them likewise. That changed their energies by +0.05 eV at 0. In that cell they and the perfect crystal were last relaxed with four k-points in place of one, which by itself changed their energies by up to 0.02 eV. The results include those changes, while the structures are the first cell's. Any other charge takes the change of the nearest one that was repeated. Counting from the valence-band top, the first cell alone gave no level in the gap.", "The defect is neutral at every Fermi level, with no level in the gap.", "At a charge of 0, it has 4 O at 2.01 Å, where Sn had 4 O at 2.22 Å, and lies 0.6 Å off the site.", "These energies put the crystal 40 meV per atom above its competing phases of other formulas, so it is taken as level with them, which narrows the chemical potentials' range or fixes them.", "O₂ is taken as no richer than at 1000 K and 1 bar, and all else is at 0 K.", "The chemical potentials rest on energies at 0 K in r²SCAN+rVV10, by our DFT code, of the elements, the host and any competing phases, each relaxed within its symmetry and searched for lower magnetic states in small cells. Those phases were picked from lists of known and predicted crystals by earlier calculations and learned potentials' estimates, so one may have been missed. Unmeasured cells that seem to be only the host with a little of the guest weren't counted.", "The potentials depend on a compound of which our lists have no measured structure. If it isn't really so stable, the defect would usually cost less."], "on HSE06": ["Our DFT code then relaxed the perfect cell and one of the defect's structures in HSE06, on the same lattice but without dispersion forces. The perfect cell's atoms moved by up to 0.01 Å, which gained 0.05 eV, and the defect's structures were given the same moves beforehand. The valence-band top and the gap of 0.33 eV are HSE06's by our DFT code for the crystal's own cell, whose atoms were relaxed likewise, but on a k-mesh and with its symmetry kept. That widened the gap by 0.06 eV.", "At each structure's end our DFT code searched for a lower electronic state, with the net spin free. The atoms were held in that search, so it can miss a state that is lower only once they have moved. For the states that count it found none more than 0.03 eV lower.", "With r²SCAN+rVV10, VASP also relaxed the states that are stable or nearly so in a larger supercell, of 100 atoms whose images lie 12.3 Å apart, and corrected them likewise. That changed their energies by +0.05 eV at 0. In that cell they and the perfect crystal were last relaxed with four k-points in place of one, which by itself changed their energies by up to 0.02 eV. HSE06 wasn't run in that cell, and its energies at those charges are given the same changes. Any other charge takes the change of the nearest one that was repeated.", "The defect is neutral at every Fermi level, with no level found in the gap. No positive state was found to be stable in the gap. No negative state was found to be stable in the gap.", "Counting from the valence-band top, the study from r²SCAN+rVV10's energies, in HSE06's gap of 0.27 eV on r²SCAN's structure, has no level in the gap.", "At a charge of 0, it has 4 O at 2.00 Å, where Sn had 4 O at 2.21 Å, and lies 0.6 Å off the site.", "The defect's own relaxation in HSE06 gained 0.00 eV at 0."], "on DD-RSH-CAM": ["Our DFT code then relaxed the perfect cell and one of the defect's structures in DD-RSH-CAM, on the same lattice but without dispersion forces. The perfect cell's atoms moved by up to 0.03 Å, which gained 0.26 eV, and the defect's structures were given the same moves beforehand. The valence-band top and the gap of 0.56 eV are DD-RSH-CAM's by our DFT code for the crystal's own cell, whose atoms were relaxed likewise, but on a k-mesh and with its symmetry kept. That widened the gap by 0.20 eV. DD-RSH-CAM's share of exact exchange falls from 100% at short range to 13% at long range, which is the inverse of the crystal's electronic permittivity, and is half way between at 0.4 Å.", "At each structure's end our DFT code searched for a lower electronic state, with the net spin free. The atoms were held in that search, so it can miss a state that is lower only once they have moved. For the states that count it found none more than 0.03 eV lower.", "With r²SCAN+rVV10, VASP also relaxed the states that are stable or nearly so in a larger supercell, of 100 atoms whose images lie 12.3 Å apart, and corrected them likewise. That changed their energies by +0.05 eV at 0. In that cell they and the perfect crystal were last relaxed with four k-points in place of one, which by itself changed their energies by up to 0.02 eV. DD-RSH-CAM wasn't run in that cell, and its energies at those charges are given the same changes. Any other charge takes the change of the nearest one that was repeated.", "The defect is neutral at every Fermi level, with no level found in the gap. No positive state was found to be stable in the gap. No negative state was found to be stable in the gap.", "Counting from the valence-band top, the study from r²SCAN+rVV10's energies, in HSE06's gap of 0.3 eV, has no level in the gap.", "At a charge of 0, it has 4 O at 2.00 Å, where Sn had 4 O at 2.20 Å, and lies 0.6 Å off the site.", "The defect's own relaxation in DD-RSH-CAM gained 0.00 eV at 0.", "In our tests on oxides of Zn, Cd or main-group metals, DD-RSH-CAM's gap was usually wider than the measured one, in nine of them by 0.7 eV on average. So this gap may be too wide, and levels may lie nearer one edge or both than is given."]}, "run_times": ["HSE06 single point, with a search for lower states, in our DFT code (48 atoms): 15 s on one H200.", "HSE06 relaxation, with a search for lower states, in our DFT code (48 atoms): 11 s on one H100.", "HSE06 band edges of the host in our DFT code (4 atoms): 5 s on 16 vCPUs (AMD EPYC).", "HSE06 relaxation of the host's own cell in our DFT code (4 atoms): 30 s on 8 vCPUs (Intel Xeon).", "HSE06 band edges of the host in our DFT code (4 atoms): 15 s on 8 vCPUs (AMD EPYC).", "HSE06 relaxation, with a search for lower states, in our DFT code (48 atoms): 185 s on 8 vCPUs (AMD EPYC).", "DD-RSH-CAM single point, with a search for lower states, in our DFT code (48 atoms): 27 s on one H200.", "DD-RSH-CAM relaxation, with a search for lower states, in our DFT code (48 atoms): 12 s on one H200.", "DD-RSH-CAM band edges of the host in our DFT code (4 atoms): 12 s on 16 vCPUs (AMD EPYC).", "DD-RSH-CAM relaxation of the host's own cell in our DFT code (4 atoms): 20 s on 8 vCPUs (AMD EPYC).", "DD-RSH-CAM band edges of the host in our DFT code (4 atoms): 45 s on 8 vCPUs (Intel Xeon).", "DD-RSH-CAM relaxation, with a search for lower states, in our DFT code (48 atoms): 301 s on 8 vCPUs (AMD EPYC).", "HSE06 single point of a reference in our DFT code, 2 runs (2 atoms): 22 to 24 s each on 8 vCPUs (AMD EPYC).", "r²SCAN+rVV10 single point, with a search for lower states, in our DFT code, 2 runs (48 atoms): 29 to 30 s each on 8 vCPUs (AMD EPYC).", "r²SCAN+rVV10 single point of a reference in our DFT code, 2 runs (2 atoms): 4 to 5 s each on 8 vCPUs (AMD EPYC, Intel Xeon)."]}